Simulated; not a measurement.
{"formula": "YAl4Sn", "space_group": "F-43m", "property": "plasma frequency and Fermi velocity", "method": {"name": "r²SCAN", "program": "The DFT code and BoltzTraP2 26.3.1", "known_error": "In our tests on 28 metals, its plasma frequencies missed the measured ones by 13% in the median and were mostly too high, most of all in the magnets Fe and FeSn, at 1.7 and 2.6 times the measured."}, "notes": ["BoltzTraP2 interpolated the bands from 72 irreducible k-points. The sums over the Fermi surface are at 300 K, without spin–orbit coupling. The plasma frequency is Drude's, unscreened. All electrons are taken to have one mean free path λ, which isn't calculated. Correlations that make electrons heavier are left out."], "structure": {"cell": {"a": 7.81}, "sites": [["Y", "4a", 0, 0, 0], ["Al", "16e", 0.625, 0.625, 0.625], ["Sn", "4c", 0.25, 0.25, 0.25]], "relaxed_in": "r²SCAN", "starting_structure": "a calculated one from the Alexandria database"}, "values": {"plasma_frequency_eV": 5.83, "rms_fermi_velocity_1e5_m_per_s": 6.93, "resistivity_times_mean_free_path_1e-16_ohm_m2": 10.8}, "ground_state": {"method": "r²SCAN", "program": "dft", "energy_above_hull_meV_per_atom": 109, "magnetic_order": "none"}, "notes_on_the_results": {"notes": ["On their own k-mesh, these sums have 0.54 states per eV and atom at the Fermi level."]}, "run_times": {"this_property": ["r²SCAN single point with band energies, 3 runs (6 atoms, 7×7×7 k-mesh): from 5 s (bands at 72 k-points) to 19 s (bands at 320 k-points) on 4 vCPUs (AMD EPYC), summing to 32 s.", "BoltzTraP2, band interpolation and Boltzmann transport, 2 runs (6 atoms): 10 s (5 bands, 35 irreducible k-points) and 10 s (6 bands, 72 irreducible k-points) on 4 vCPUs (AMD EPYC).", "Together these used 3.5 vCPU-minutes."]}}